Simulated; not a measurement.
{"series": "Guests making the same hops into vacancies of amorphous Hf₄₁Si₁₁N₄₈, in which only the guest changes", "guest": "Ge", "host": "amorphous Hf₄₁Si₁₁N₄₈", "what": "One Ge atom on a site of Hf, hopping into a vacancy of that site's element beside it. A real glass needn't diffuse by vacancies, which can close up, above all when it's warm.", "method": "Plane-wave PAW DFT in our DFT code, in neutral cells at the host's own lattice, with a Gaussian smearing of 0.1 eV and no vibrational terms. r²SCAN relaxed the atoms to about 0.025 eV/Å, and ran climbing-image elastic bands to 0.06, at the one k-point (¼, ¼, ¼) and without the program's default test that a top has only one unstable direction. Its energies are single points with a search for lower electronic states, on a shifted 2×2×2 mesh, with a smooth cutoff centred on 510 eV, and are extrapolated to no smearing. PBEsol and RPBE have the same structures, scaled to the host's volume in that functional, with no relaxation or search of their own, so a very low barrier can come out negative. They start from r²SCAN's state, or for a foreign guest from V to Ni afresh, with a moment on it.", "search": "The learned potential PET-MAD-S 1.6 tried 24 random vacancies, each with up to three of its nearest like atoms. 21 stayed open at both ends of a hop with a barrier, and each took its easiest such hop. r²SCAN ran 12 of them for the host's own atom, and these are among those that it confirmed. So they aren't a fair sample of all its sites, and probably favour that atom over a guest. A guest starts from that atom's band. The potential also relaxed three bowed paths for it, and r²SCAN ran the lowest that went another way, if that was about as low. Other neighbours' hops, and the vacancy's way back round the guest, weren't tried.", "definitions": "The substitution energy is that of exchanging a host atom for the guest, with both elements as reservoirs. It and the binding count from any lower state to which the host relaxed once its atom was put back (host_settled_by_eV). A vacancy's formation energy is against its own element too. The binding is positive where the guest makes the vacancy cheaper to form. The barrier is the path's top over its start. The activation over the host's own atom is the guest's barrier, less that atom's on the same hop and less the binding. An element's reference is its crystal, relaxed in each functional: diamond-type Ge; hexagonal close-packed Hf. A rate is (kT/h) exp(−barrier/kT), with that prefactor assumed, for a guest that is already at the start. It ignores the hop back, and so is no rate of diffusion. Neighbours lie within 0.45 Å of the sum of the two covalent radii. Charges and volumes are Bader's, and are null where the program warned of unstable basins at or beside the guest, and for Be, whose charges proved erratic. Moments are Hirshfeld's, and in a host that is otherwise no magnet a small one on the cell alone may be an artefact. atoms_near lists those within 3.6 Å of the guest, by their x, y and z from it in Å. band is at the one k-point, and gives each image's distance of the guest from its start in Å, and its energy in eV. Of the other bands, an unfinished one was usually stopped as too high, so its top is no saddle, and one to no well ends under 0.05 eV below its top. band's_warnings are the program's own codes. estimated_change_at_a_relaxed_volume_eV comes from the pressures and the bulk modulus, and isn't included in any value.", "lab_check": "This sort of host hasn't been checked. In metallic glasses, changes between guests in the main method's mean activation over the host's own atom missed those in measured activation energies of diffusion by 105% of their size.", "known_errors": "Sites differ, and one guest's barriers in one host scatter by a median 60% of their mean. A missed path leaves a barrier too high. Twice as many bowed paths from another seed moved 48 barriers by a mean of 0.000 eV (0.0% of their mean size). Going from the one k-point to the mesh moved 1309 barriers of voids and vacancies by a mean of 0.05 eV (5% of their mean size), and a 3×3×3 mesh then moved 16 voids' barriers by a mean of 0.02 eV (1% of their mean size). VASP's r²SCAN, on the same structures, differed from 23 barriers by a mean of 0.005 eV (0.5% of their mean size). The test of a top's order left 13 voids' barriers unchanged, 12 of them in metallic glasses. Three more, in trial cells of nitrides, gave no comparison, as the repeat found a lower start. No larger cell was tried.", "the_host": {"cells": "3 periodic cells with no surface, chosen from four or five for a low energy and no strong Bragg peak, though so small a cell can be partly ordered or demixed. Learned potentials quenched them from the melt (NEP89, under 1 GPa, at about 600 K/ps; PET-MAD-S 1.6 at about 300 K/ps), with springs to keep hot anions from pairing. The learned PET-MAD-S 1.6 annealed each briefly and kept whichever of 430 or more local disturbances, swaps of unlike atoms among them, lowered it, and r²SCAN relaxed it to about zero stress. Such a glass can still settle further, and a deposited film can be more porous, less pure or crystalline.", "atoms_in_a_cell": {"Hf": 46, "N": 54, "Si": 12}, "in_r²SCAN_without_spin": {"density_g_cm3": 9.89, "one_cell's_rough_bulk_modulus_GPa": 170, "states_at_the_Fermi_level_per_eV_and_atom": 0.15, "mean_Bader_charges_e": {"Hf": 2.19, "N": -1.85, "Si": -0.09}}}, "over_the_hops": {"on_Hf_sites": {"substitution_energy_eV": {"count": 4, "mean": {"r²SCAN": 3.82, "PBEsol": 3.67, "RPBE": 3.37}, "r²SCAN's_range": [2.82], "r²SCAN's_standard_error": 0.37, "methods'_agreement_beyond_0.05_eV": {"on_each_member's_sign": {"agree": 4, "disagree": 0}, "on_each_pair's_order": {"agree": 6, "disagree": 0}}}, "binding_to_the_vacancy_eV": {"count": 3, "mean": {"r²SCAN": -0.38, "PBEsol": -0.31, "RPBE": -0.39}, "r²SCAN's_range": [0.05], "r²SCAN's_standard_error": 0.22, "methods'_agreement_beyond_0.05_eV": {"on_each_member's_sign": {"agree": 2, "disagree": 0, "too_close_to_tell": 1}, "on_each_pair's_order": {"agree": 2, "disagree": 1}}}, "barrier_eV": {"count": 4, "mean": {"r²SCAN": 0.65, "PBEsol": 0.62, "RPBE": 0.6}, "r²SCAN's_range": [0.22, 1.11], "r²SCAN's_standard_error": 0.18, "methods'_agreement_beyond_0.05_eV": {"on_each_member's_sign": {"agree": 4, "disagree": 0}, "on_each_pair's_order": {"agree": 5, "disagree": 0, "too_close_to_tell": 1}}}, "activation_over_the_host's_own_atom_eV": {"count": 3, "mean": {"PBEsol": -1.03, "RPBE": -0.85}, "r²SCAN's_range": [-1.2], "r²SCAN's_standard_error": 0.22, "methods'_agreement_beyond_0.05_eV": {"on_each_member's_sign": {"agree": 3, "disagree": 0}, "on_each_pair's_order": {"agree": 2, "disagree": 1}}}}}, "hops": [{"hop": 1, "cell": 1, "between_sites_of": "Hf", "no_binding": "The guest's places with and without the vacancy are 1.1 Å apart, so the difference between two sites might count as binding.", "doubts": ["Some of these results are doubtful; see the notes after them."], "barrier_eV": {"r²SCAN": 0.64, "PBEsol": 0.61}, "end_over_start_eV": {"r²SCAN": 0.61, "PBEsol": 0.42, "RPBE": 0.67}, "substitution_energy_eV": {"r²SCAN": 4.28, "PBEsol": 4.09, "RPBE": 3.79}, "barrier_of_the_host's_own_atom_eV": {"r²SCAN": 1.19, "PBEsol": 1.19, "RPBE": 1.15}, "vacancy's_formation_energy_with_no_guest_eV": {"r²SCAN": 2.81, "PBEsol": 3.36, "RPBE": 2.31}, "log10_of_the_hop's_rate_per_s": {"100 °C": {"r²SCAN": 4.3, "PBEsol": 4.7, "RPBE": 3.9, "spread": 0.8}, "400 °C": {"r²SCAN": 8.4, "PBEsol": 8.6, "RPBE": 8.2, "spread": 0.4}}, "in_r²SCAN": {"with_no_vacancy": {"distance_from_the_site_Å": 0.5, "neighbours": {"Hf": {"count": 6, "shortest_Å": 2.93, "mean_Å": 3.13}, "N": {"count": 2, "shortest_Å": 1.98, "mean_Å": 1.99}, "Si": {"count": 1, "shortest_Å": 2.46, "mean_Å": 2.46}}, "charge_e": 0.77, "volume_Å³": 14.0, "moment_μB": 0.0}, "at_the_start": {"neighbours": {"Hf": {"count": 1, "shortest_Å": 3.39, "mean_Å": 3.39}, "N": {"count": 2, "shortest_Å": 1.98, "mean_Å": 2.02}, "Si": {"count": 1, "shortest_Å": 2.62, "mean_Å": 2.62}}, "volume_Å³": 16.4, "moment_μB": 0.0, "atoms_near": "N 1.00 -1.61 -0.57; N -0.71 0.99 -1.68; Si -2.35 -1.11 0.31; N 0.62 -0.81 2.64; Si -0.97 2.58 -1.04; Si 0.38 -2.89 0.50; N -1.45 1.66 2.13; N 3.04 0.14 0.46; N 0.26 3.09 0.08; Hf 0.24 -2.48 -2.29; Hf -2.08 -0.40 -2.70; Hf 2.49 0.36 2.44"}, "at_the_top": {"neighbours": {"Hf": {"count": 5, "shortest_Å": 3.03, "mean_Å": 3.27}, "N": {"count": 2, "shortest_Å": 1.86, "mean_Å": 1.94}}, "charge_e": 1.1, "volume_Å³": 17.4, "moment_μB": 0.0}, "moving_most_across_the_top": "the guest", "at_the_end": {"neighbours": {"Hf": {"count": 4, "shortest_Å": 2.99, "mean_Å": 3.19}, "N": {"count": 3, "shortest_Å": 1.94, "mean_Å": 2.05}}, "charge_e": 1.11, "volume_Å³": 16.7, "moment_μB": 0.0}, "jump_Å": 2.06, "neighbours_left_behind": 2, "other_atoms_that_moved_over_1_Å": [], "band": [[0.0, 0.0], [0.4, 0.18], [0.7, 0.38], [1.1, 0.54], [1.5, 0.65], [2.0, 0.53], [2.0, 0.59], [2.1, 0.59]], "band's_warnings": ["neb_end_point"], "moved_with_spin": false, "rise_in_the_cell's_pressure_from_start_to_top_GPa": 0.14, "estimated_change_at_a_relaxed_volume_eV": {"barrier": -0.01}}, "notes_on_the_results": {"doubts": ["The end lies under 0.05 eV below the top, on the band or in the single points, so the guest may fall straight back.", "At the end, a host atom lies over 1 Å from its place in the hop of the host's own atom."]}}, {"hop": 2, "cell": 1, "between_sites_of": "Hf", "doubts": ["Some of these results are doubtful; see the notes after them."], "barrier_eV": {"r²SCAN": 0.22, "PBEsol": 0.3, "RPBE": 0.21}, "end_over_start_eV": {"r²SCAN": -0.21, "PBEsol": -0.15, "RPBE": -0.21}, "substitution_energy_eV": {"r²SCAN": 2.82, "PBEsol": 2.77, "RPBE": 2.58}, "binding_to_the_vacancy_eV": {"r²SCAN": 0.05, "PBEsol": 0.0, "RPBE": 0.1}, "activation_over_the_host's_own_atom_eV": {"r²SCAN": -1.17, "PBEsol": -1.05, "RPBE": -1.25}, "barrier_of_the_host's_own_atom_eV": {"r²SCAN": 1.35, "PBEsol": 1.35, "RPBE": 1.36}, "vacancy's_formation_energy_with_no_guest_eV": {"r²SCAN": 2.23, "PBEsol": 2.63, "RPBE": 1.91}, "log10_of_the_hop's_rate_per_s": {"100 °C": {"r²SCAN": 9.9, "PBEsol": 8.9, "RPBE": 10.0, "spread": 1.1}, "400 °C": {"r²SCAN": 11.5, "PBEsol": 10.9, "RPBE": 11.6, "spread": 0.7}}, "in_r²SCAN": {"with_no_vacancy": {"distance_from_the_site_Å": 0.9, "neighbours": {"Hf": {"count": 5, "shortest_Å": 2.89, "mean_Å": 3.05}, "N": {"count": 1, "shortest_Å": 1.99, "mean_Å": 1.99}, "Si": {"count": 2, "shortest_Å": 2.5, "mean_Å": 2.55}}, "charge_e": 0.02, "volume_Å³": 19.2, "moment_μB": 0.0}, "at_the_start": {"neighbours": {"Hf": {"count": 5, "shortest_Å": 3.0, "mean_Å": 3.11}, "N": {"count": 2, "shortest_Å": 2.04, "mean_Å": 2.06}, "Si": {"count": 1, "shortest_Å": 2.59, "mean_Å": 2.59}}, "charge_e": 0.53, "volume_Å³": 19.7, "moment_μB": 0.0, "atoms_near": "N -1.00 1.30 -1.21; N -1.93 -0.71 0.27; Si 1.38 -1.10 -1.90; N 1.53 2.41 -0.91; Hf -2.27 -0.88 -1.76; Hf -1.63 -0.51 2.50; N 2.95 0.19 0.73; Hf 0.25 1.02 -2.96; Hf -2.80 1.41 0.26; Hf 2.66 -1.79 0.32; Si -1.17 2.58 1.94; Hf -0.46 3.36 -0.67; Hf 2.48 2.29 1.11"}, "at_the_top": {"neighbours": {"Hf": {"count": 3, "shortest_Å": 2.78, "mean_Å": 2.89}, "N": {"count": 1, "shortest_Å": 1.98, "mean_Å": 1.98}}, "charge_e": 0.33, "volume_Å³": 21.6, "moment_μB": 0.0, "atoms_near": "N 1.96 0.18 -0.23; N -0.83 -0.86 2.43; Hf 1.85 -1.93 -0.73; Hf 1.56 2.35 0.09; Si 0.47 -1.07 -2.82; Hf -2.63 -0.49 1.51; N -3.01 -0.55 -0.64; N 1.32 -2.59 1.28; N 0.60 2.39 -2.02; N -2.05 1.41 -2.43; Si -2.12 2.64 0.89"}, "moving_most_across_the_top": "the guest", "at_the_end": {"neighbours": {"Hf": {"count": 3, "shortest_Å": 2.75, "mean_Å": 2.92}, "N": {"count": 1, "shortest_Å": 1.94, "mean_Å": 1.94}, "Si": {"count": 2, "shortest_Å": 2.41, "mean_Å": 2.44}}, "charge_e": 0.1, "volume_Å³": 21.3, "moment_μB": 0.0}, "jump_Å": 2.6, "neighbours_left_behind": 7, "other_atoms_that_moved_over_1_Å": [], "band": [[0.0, 0.0], [0.2, 0.15], [0.4, 0.17], [0.7, 0.18], [0.9, 0.18], [1.3, 0.26], [1.8, 0.15], [1.9, 0.0], [2.3, -0.07], [2.6, -0.19], [2.6, -0.22]], "other_bands'_tops_eV": ["0.47 (unfinished)"], "moved_with_spin": false, "rise_in_the_cell's_pressure_from_start_to_top_GPa": 0.45, "estimated_change_at_a_relaxed_volume_eV": {"barrier": -0.01}}, "notes_on_the_results": {"doubts": ["At the end, the guest lies over 1 Å from its place in the hop of the host's own atom."]}}, {"hop": 3, "cell": 2, "between_sites_of": "Hf", "barrier_eV": {"r²SCAN": 1.11, "PBEsol": 1.06, "RPBE": 0.96}, "end_over_start_eV": {"PBEsol": -0.42, "RPBE": -0.37}, "substitution_energy_eV": {"r²SCAN": 3.75, "PBEsol": 3.57, "RPBE": 3.18}, "binding_to_the_vacancy_eV": {"PBEsol": -0.32, "RPBE": -0.73}, "activation_over_the_host's_own_atom_eV": {"r²SCAN": -1.2, "PBEsol": -1.35, "RPBE": -0.85}, "barrier_of_the_host's_own_atom_eV": {"r²SCAN": 2.84, "PBEsol": 2.73, "RPBE": 2.54}, "log10_of_the_hop's_rate_per_s": {"100 °C": {"r²SCAN": -2.0, "PBEsol": -1.4, "RPBE": -0.1, "spread": 1.9}, "400 °C": {"r²SCAN": 4.9, "PBEsol": 5.2, "RPBE": 6.0, "spread": 1.1}}, "in_r²SCAN": {"with_no_vacancy": {"distance_from_the_site_Å": 0.8, "neighbours": {"Hf": {"count": 4, "shortest_Å": 3.1, "mean_Å": 3.19}, "N": {"count": 1, "shortest_Å": 1.85, "mean_Å": 1.85}, "Si": {"count": 2, "shortest_Å": 2.55, "mean_Å": 2.56}}, "charge_e": 0.45, "volume_Å³": 18.1, "moment_μB": 0.0}, "at_the_start": {"neighbours": {"Hf": {"count": 3, "shortest_Å": 3.21, "mean_Å": 3.26}, "N": {"count": 3, "shortest_Å": 1.85, "mean_Å": 1.91}, "Si": {"count": 1, "shortest_Å": 2.44, "mean_Å": 2.44}}, "charge_e": 1.49, "volume_Å³": 12.0, "moment_μB": 0.0, "cell's_moment_μB": 0.2, "atoms_near": "N -1.81 0.08 0.37; N 0.49 -1.85 0.23; N 0.22 1.10 -1.58; Si 1.22 1.47 1.52; N 2.34 -0.90 -1.68; Si 0.20 -0.05 3.19; Hf 1.27 2.77 -1.00; Hf -2.25 0.44 2.29; Hf 1.17 0.15 -3.11; Hf -3.01 -1.61 0.01; Hf 2.63 -2.22 -0.07"}, "at_the_top": {"neighbours": {"Hf": {"count": 2, "shortest_Å": 2.79, "mean_Å": 2.93}, "N": {"count": 2, "shortest_Å": 1.81, "mean_Å": 1.87}, "Si": {"count": 1, "shortest_Å": 2.71, "mean_Å": 2.71}}, "charge_e": 1.05, "volume_Å³": 16.8, "moment_μB": 0.0, "atoms_near": "N -1.10 -1.35 0.51; N 1.07 -0.04 -1.60; Si 2.08 -0.01 1.74; Hf 2.32 1.37 -0.75; N 1.03 2.78 -0.04; Hf -1.43 -1.05 2.50; N -2.20 2.15 0.87; N -2.62 0.92 -1.83"}, "moving_most_across_the_top": "the guest", "at_the_end": {"neighbours": {"Hf": {"count": 5, "shortest_Å": 2.8, "mean_Å": 3.2}, "N": {"count": 3, "shortest_Å": 1.87, "mean_Å": 1.99}}, "charge_e": 1.08, "volume_Å³": 15.4, "moment_μB": 0.0}, "jump_Å": 2.99, "neighbours_left_behind": 5, "other_atoms_that_moved_over_1_Å": ["Hf 1.3", "N 1.2"], "band": [[0.0, 0.0], [0.3, 0.42], [0.9, 0.65], [1.8, 1.09], [2.4, 0.96], [2.8], [2.9, 0.46], [2.9, 0.04], [3.0, -0.5]], "moved_with_spin": false, "rise_in_the_cell's_pressure_from_start_to_top_GPa": 0.45, "estimated_change_at_a_relaxed_volume_eV": {"barrier": -0.02}}, "notes_on_the_results": {"doubts": ["At the end, a host atom lies over 1 Å from its place in the hop of the host's own atom."]}}, {"hop": 4, "cell": 3, "between_sites_of": "Hf", "barrier_eV": {"r²SCAN": 0.65, "PBEsol": 0.5, "RPBE": 0.55}, "end_over_start_eV": {"r²SCAN": -0.46, "PBEsol": -0.55, "RPBE": -0.46}, "binding_to_the_vacancy_eV": {"PBEsol": -0.61, "RPBE": -0.55}, "activation_over_the_host's_own_atom_eV": {"PBEsol": -0.7, "RPBE": -0.45}, "barrier_of_the_host's_own_atom_eV": {"r²SCAN": 1.84, "PBEsol": 1.82, "RPBE": 1.55}, "vacancy's_formation_energy_with_no_guest_eV": {"r²SCAN": 2.15, "PBEsol": 2.54, "RPBE": 1.77}, "log10_of_the_hop's_rate_per_s": {"100 °C": {"r²SCAN": 4.1, "PBEsol": 6.1, "RPBE": 5.5, "spread": 2.0}, "400 °C": {"r²SCAN": 8.2, "PBEsol": 9.4, "RPBE": 9.1, "spread": 1.2}}, "in_r²SCAN": {"with_no_vacancy": {"distance_from_the_site_Å": 0.3, "neighbours": {"Hf": {"count": 9, "shortest_Å": 3.02, "mean_Å": 3.19}, "N": {"count": 3, "shortest_Å": 1.88, "mean_Å": 2.03}}, "charge_e": 1.01, "volume_Å³": 14.0, "moment_μB": 0.0, "cell's_moment_μB": 0.2}, "at_the_start": {"neighbours": {"Hf": {"count": 5, "shortest_Å": 2.86, "mean_Å": 3.07}, "N": {"count": 3, "shortest_Å": 1.93, "mean_Å": 2.06}}, "charge_e": 1.09, "volume_Å³": 14.1, "moment_μB": 0.0, "atoms_near": "N 0.79 -1.63 -0.69; N 0.28 0.90 -1.71; N 1.93 0.01 1.23; Hf 0.56 0.41 2.77; N -0.56 -1.43 2.42; N 0.09 2.22 1.85; N -2.69 0.98 -0.47; N -1.82 -2.26 -0.29; Hf 2.05 -0.47 -2.05; Hf 2.24 -2.01 0.77; Hf -1.82 2.30 1.11; Hf -1.91 1.06 -2.46; Hf -0.30 -3.13 -1.61; Hf -3.36 -1.01 -0.68"}, "at_the_top": {"neighbours": {"Hf": {"count": 4, "shortest_Å": 2.96, "mean_Å": 3.04}, "N": {"count": 2, "shortest_Å": 1.95, "mean_Å": 1.99}}, "charge_e": 1.04, "volume_Å³": 16.9, "moment_μB": 0.0, "atoms_near": "N 1.40 -0.38 1.30; N 0.32 -1.84 -0.81; N -0.51 1.63 1.86; N -0.18 0.43 -2.66; N -2.85 0.47 -0.53; Hf 1.57 -0.85 -2.37; Hf 1.73 -2.35 0.63; N -1.09 -1.68 2.23; Hf 0.11 -0.07 3.00; Hf -2.36 1.91 1.03; Hf 1.04 2.19 -2.62; N -2.32 -2.68 -0.43; Hf -2.35 0.68 -2.63"}, "moving_most_across_the_top": "the guest", "at_the_end": {"neighbours": {"Hf": {"count": 4, "shortest_Å": 2.9, "mean_Å": 3.11}, "N": {"count": 3, "shortest_Å": 1.88, "mean_Å": 1.95}, "Si": {"count": 1, "shortest_Å": 2.74, "mean_Å": 2.74}}, "charge_e": 1.23, "volume_Å³": 15.0, "moment_μB": 0.1, "cell's_moment_μB": 0.1}, "jump_Å": 2.11, "neighbours_left_behind": 3, "other_atoms_that_moved_over_1_Å": [], "band": [[0.0, 0.0], [0.2, 0.37], [0.6, 0.69], [1.2, 0.26], [1.7, -0.31], [2.0, -0.38], [2.2, -0.42], [2.1, -0.53]], "moved_with_spin": false, "rise_in_the_cell's_pressure_from_start_to_top_GPa": 0.09, "estimated_change_at_a_relaxed_volume_eV": {"barrier": 0.0}}}], "run_times": ["r²SCAN relaxations and elastic bands in our DFT code, for a hop into a vacancy, 3 runs (111 atoms): 30 to 61 s each on one H200.", "searches for lower electronic states, and single points in r²SCAN, PBEsol and RPBE, in our DFT code, 4 runs (111 atoms): 88 to 155 s each on one H200.", "a search for paths on the learned potential PET-MAD-S 1.6, 4 runs (111 atoms): 338 to 811 s each on 4 vCPUs (AMD EPYC, Intel Xeon).", "r²SCAN relaxations and elastic bands in our DFT code, for a hop into a vacancy, 5 runs (111 atoms): 29 to 59 s each on one H100.", "searches for lower electronic states, and single points in r²SCAN, PBEsol and RPBE, in our DFT code, 11 runs (111 to 112 atoms): 37 to 137 s each on one H100.", "r²SCAN relaxations in our DFT code, of a guest on the host's site, 4 runs (112 atoms): 191 to 364 s each on 8 vCPUs (AMD EPYC, AMD EPYC 9755).", "r²SCAN relaxation of an element's crystal in our DFT code, 2 runs (2 atoms): 7 to 15 s each on 8 vCPUs (AMD EPYC).", "PBEsol relaxation of an element's crystal in our DFT code, 2 runs (2 atoms): 6 to 10 s each on 8 vCPUs (AMD EPYC).", "RPBE relaxation of an element's crystal in our DFT code, 2 runs (2 atoms): 7 to 11 s each on 8 vCPUs (AMD EPYC)."]}